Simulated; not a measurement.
{"formula": "HgScCl3", "space_group": "R-3", "property": "effective masses", "method": {"name": "r²SCAN+rVV10 without spin–orbit coupling or phonons, as the bare bands' conductivity masses, averaged over each edge's carriers at 300 K", "program": "The DFT code and BoltzTraP2 26.3.1"}, "notes": ["A carrier's mass is the harmonic mean over directions.", "The distance to the next band is the least at one k-point, among the states within 0.1 eV of the edge.", "Values are capped at 50 mₑ. A heavier mass is only rough, and the interpolation's noise can make it far too light.", "Coordinates of k are in the reciprocal axes of the conventional cell."], "caution": "Some of these results are doubtful; see the notes after them.", "values": {"electron_mass_mₑ": 4.1, "electron_masses_by_direction_mₑ": {"in the ab plane": 3.0, "along c": 16}, "electron_density_of_states_mass_mₑ": 11, "effective_density_of_conduction_states_at_300_K_per_cm3": 9.1e+20, "conduction_bottom_at": "zone-boundary point k = (0.5, 0, 0.5)", "distance_to_the_next_conduction_band_eV": 0.0, "hole_mass_mₑ": 0.7, "hole_masses_by_direction_mₑ": {"in the ab plane": 0.47, "along c": "over 50"}, "hole_density_of_states_mass_mₑ": 1.4, "effective_density_of_valence_states_at_300_K_per_cm3": 4e+19, "valence_top_at": "Γ", "distance_to_the_next_valence_band_eV": 2.04}, "structure": {"cell": {"a": 6.301, "c": 26.644}, "sites": [["Hg", "6c", 0, 0, 0.1631], ["Sc", "6c", 0, 0, 0.3331], ["Cl", "18f", 0.0008, 0.3556, 0.0534]], "relaxed_in": "r²SCAN+rVV10", "starting_structure": "a calculated one from the Alexandria database"}, "ground_state": {"method": "r²SCAN+rVV10", "program": "dft", "energy_above_hull_meV_per_atom": 91, "magnetic_order": "none"}, "notes_on_the_results": {"notes": ["Holes, whose edge lies at Γ: 0.47 mₑ in the ab plane and 56 along c, with a harmonic mean of 0.70. Their density-of-states mass, with all bands and valleys, is 1.36 mₑ. At the edge's own wavevector, the next band lies 2.63 eV lower. Among the states within 0.1 eV of the edge, that vertical distance falls to about 2.04 eV.", "The remaining notes are on the crystal's structure and ground state.", "At its size, the gap in r²SCAN+rVV10 is typically 20 to 40% too narrow, by our tests, and can be under half the real one."], "on_the_method": {"known_error": "We have no test on bands as narrow as its electrons', whose masses depend strongly on the functional, and whose real carriers often hop as small polarons, while in our tests the holes' masses of nine semiconductors were 13% off HSE06's."}}, "run_times": {"this_property": ["r²SCAN+rVV10 single point with band energies, 2 runs (10 atoms, 32 k-points): 5 s (bands at 1 k-point) and 6 s (bands at 35 k-points) on 4 vCPUs (AMD EPYC).", "r²SCAN+rVV10 single point with band energies, 4 runs (10 atoms, 32 k-points): from 10 s (bands at 260 k-points) to 20 s (bands at 320 k-points) on 16 vCPUs (Intel Xeon), summing to 51 s.", "BoltzTraP2, band interpolation and Boltzmann transport (10 atoms, 4 bands, 522 irreducible k-points): 6 s on 4 vCPUs (AMD EPYC).", "Together these used 15 vCPU-minutes."]}}